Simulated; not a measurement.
{"formula": "Co6Sn5B2", "space_group": "P-62m", "property": "orbital make-up of the electronic states", "method": {"name": "r²SCAN, with Löwdin's projections of the states", "program": "our DFT code", "known_error": "In our tests on 61 crystals, our DFT code and VASP agreed within 0.05 eV on a centre and 1 point on a share nine times in ten, but another choice of orbitals often changes a share by 10 to 60% of itself, and typically moves a centre by 0.1 eV, or by 0.3 for an early metal's d and 0.7 for a metal's p."}, "notes": ["Our DFT code projects the states on free atoms' orbitals, made orthogonal by Löwdin's method, and our own script averages over energy, so counts and shares are approximate.", "A shell's centre is the mean energy of the middle 80% of its filled states, over all its element's atoms, and its marks are the means around their 10% and 90% points. Its count includes its share of the bonds, so a formally empty shell has one too.", "Energies are from the Fermi level, and states are counted down to −12 eV, or −17 for Sn 5s, Sn 5p and B 2p. A shell may have gaps between its marks, so its centre is a mean and needn't be a level. Weight in a distant band can pull a mark far out, and the centre too.", "Densities of states are of both spins, and are converged to about 5%, except beside narrow peaks and in dips. Those at the Fermi level are averaged over about 0.1 eV, so beside a steep edge they take in its tail.", "The rest of the states lies in shells that aren't named, such as most elements' outer s, or in no orbital, as between the atoms. Most metals' empty p shells aren't projected on, so their neighbours' counts and shares take in part of that weight.", "These states are calculated without spin–orbit coupling, which would split Sn 5p.", "The remaining notes are on the crystal's structure and ground state.", "r²SCAN puts the magnetic metals Cr, Fe and Co too low in energy beside many of their compounds, so one that has been made can seem unstable, most of all where that element is among its competing phases. r²SCAN puts grey tin, the reference for Sn, about 0.1 eV per atom too far below white tin, the metal (against the real difference in Mehl et al., arXiv:2010.07168). So a metal's formation energy can be about 0.1 eV too high for each Sn atom, as our fit to measured intermetallics also finds, with a wide scatter. That changes its energy above the hull only where elemental Sn is a competing phase."], "values": {"filled_shells": {"Co 3d": {"electrons_per_atom": 8.0, "centre_eV": -1.9, "lower_mark_eV": -4.1, "upper_mark_eV": -0.7}, "Sn 5s": {"electrons_per_atom": 1.4, "centre_eV": -7.73, "lower_mark_eV": -11.1, "upper_mark_eV": -3.3}, "Sn 5p": {"electrons_per_atom": 2.6, "centre_eV": -4.09, "lower_mark_eV": -9.0, "upper_mark_eV": -1.4}, "B 2p": {"electrons_per_atom": 2.6, "centre_eV": -4.62, "lower_mark_eV": -8.6, "upper_mark_eV": -1.9}}, "states_at_the_fermi_level_per_eV_per_atom": 0.31, "mean_states_per_eV_per_atom_in_ranges_from_the_fermi_level": {"−1.5 to 0 eV": 1.1, "−0.3 to 0 eV": 0.33, "0 to 0.3 eV": 0.42, "0 to 1.5 eV": 0.41}, "shares_at_the_fermi_level_percent": {"Co 3d": 70, "Sn 5p": 16, "Sn 5s": 5, "B 2p": 4, "the rest": 5}, "states_at_the_fermi_level_per_eV_per_atom_of_its_element": {"Co 3d": 0.47, "Sn 5s": 0.036, "Sn 5p": 0.13, "B 2p": 0.075}}, "structure": {"cell": {"a": 6.318, "c": 5.217}, "sites": [["Co", "6i", 0.2434, 0, 0.245], ["Sn", "2c", "1/3", "2/3", 0], ["Sn", "3g", 0.594, 0, 0.5], ["B", "1a", 0, 0, 0], ["B", "1b", 0, 0, 0.5]], "relaxed_in": "r²SCAN", "starting_structure": "a guess, made by putting other elements into another crystal's structure, and relaxing or resizing it with learned potentials"}, "ground_state": {"method": "r²SCAN", "program": "our DFT code", "energy_above_hull_meV_per_atom": 89, "magnetic_order": "none"}, "notes_on_the_results": {"notes": ["Within 1.5 eV of the Fermi level the density of states, per eV and atom and averaged over about 0.1 eV, is highest (1.72) at −0.75 eV. It stays above half of that from −2.78 to −0.53 eV, which reaches beyond those 1.5 eV. Within 1.5 eV of the Fermi level it is lowest (0.26) at +1.05 eV."]}, "run_times": {"this_property": ["Our DFT code, r²SCAN single point with density of states (13 atoms, 7×7×7 k-mesh, 1,872-point k-mesh for the density of states): 30 s on 16 vCPUs (AMD EPYC)."]}}